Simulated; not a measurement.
{"formula": "KNO2", "space_group": "Cm", "property": "effective masses", "method": {"name": "r²SCAN without spin–orbit coupling or phonons, as the bare bands' conductivity masses, averaged over each edge's carriers at 300 K", "program": "The DFT code and BoltzTraP2 26.3.1"}, "notes": ["A carrier's mass is the harmonic mean over directions.", "The distance to the next band is the least at one k-point, among the states within 0.1 eV of the edge.", "Coordinates of k are in the reciprocal axes of the conventional cell.", "The remaining notes are on the crystal's structure and ground state.", "The gap in r²SCAN is typically 20 to 30% too narrow, by our tests."], "caution": "Some of these results are doubtful; see the notes after them.", "values": {"electron_mass_mₑ": 10, "electron_masses_by_direction_mₑ": {"at 11° from a": 6.3, "along b": 8.4, "at 11° from the normal to the ab plane": 46}, "electron_density_of_states_mass_mₑ": 15, "effective_density_of_conduction_states_at_300_K_per_cm3": 1.5e+21, "conduction_bottom_at": "near k = (0.16, 0.01, −0.29)", "distance_to_the_next_conduction_band_eV": 2.89, "hole_mass_mₑ": 4.2, "hole_masses_by_direction_mₑ": {"at 17° from [101]": 1.8, "at 14° from [10−1]": 8.5, "along b": 19}, "hole_density_of_states_mass_mₑ": 6.9, "effective_density_of_valence_states_at_300_K_per_cm3": 4.5e+20, "valence_top_at": "zone-boundary point k = (0, 0, 0.5)", "distance_to_the_next_valence_band_eV": 1.13}, "structure": {"cell": {"a": 6.912, "b": 5.713, "c": 4.098, "beta": 116.6}, "sites": [["K", "2a", 0, 0, 0], ["N", "2a", 0.479, 0, 0.4173], ["O", "4b", 0.0757, 0.3143, 0.566]], "relaxed_in": "r²SCAN", "starting_structure": "a calculated one from the Materials Project"}, "ground_state": {"method": "r²SCAN", "program": "dft", "energy_above_hull_meV_per_atom": 16, "magnetic_order": "none"}, "notes_on_the_results": {"on_the_method": {"known_error": "We have no test on bands as narrow as its electrons' and holes', whose masses depend strongly on the functional, and whose real carriers often hop as small polarons."}}, "run_times": {"this_property": ["r²SCAN single point with band energies, 5 runs (4 atoms, 120 k-points): from 6 s (bands at 1 k-point) to 13 s (bands at 320 k-points) on 4 vCPUs (AMD EPYC), summing to 52 s.", "BoltzTraP2, band interpolation and Boltzmann transport (4 atoms, 2 bands, 459 irreducible k-points): 5 s on 4 vCPUs (AMD EPYC).", "Together these used 3.8 vCPU-minutes."]}}